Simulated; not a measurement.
{"formula": "Ca6P2NS", "space_group": "P2_1/c", "property": "orbital make-up of the electronic states", "method": {"name": "r²SCAN, with Löwdin's projections of the states", "program": "our DFT code", "known_error": "In our tests on 61 crystals, our DFT code and VASP agreed within 0.05 eV on a centre and 1 point on a share nine times in ten, but another choice of orbitals often changes a share by 10 to 60% of itself, and typically moves a centre by 0.1 eV, or by 0.3 for an early metal's d and 0.7 for a metal's p."}, "notes": ["Our DFT code projects the states on free atoms' orbitals, made orthogonal by Löwdin's method, and our own script averages over energy, so counts and shares are approximate.", "A shell's centre is the mean energy of the middle 80% of its filled states, over all its element's atoms, and its marks are the means around their 10% and 90% points. Its count includes its share of the bonds, so a formally empty shell has one too.", "What a shell has below the lowest energy that is counted, as in the 2s bands of N, O and F, is left out, so its count can be short.", "Energies are from the Fermi level, and states are counted down to −12 eV. A shell may have gaps between its marks, so its centre is a mean and needn't be a level. Weight in a distant band can pull a mark far out, and the centre too.", "Densities of states are of both spins, and are converged to about 5%, except beside narrow peaks and in dips. Those at the Fermi level are averaged over about 0.1 eV, so beside a steep edge they take in its tail.", "The rest of the states lies in shells that aren't named, such as most elements' outer s, or in no orbital, as between the atoms. Most metals' empty p shells aren't projected on, so their neighbours' counts and shares take in part of that weight.", "The empty d shell of Ca is projected on for the shares, and not for the counts.", "The d shell of Ca is wide enough to take in part of the neighbours' states, so its weight at the Fermi level can be too high."], "caution": "The crystal's structure or ground state is in some doubt; see the notes after the results.", "structure": {"cell": {"a": 6.629, "b": 7.381, "c": 11.658, "beta": 124.38}, "sites": [["Ca", "4e", 0.1069, 0.0479, 0.2323], ["Ca", "4e", 0.232, 0.7093, 0.0645], ["Ca", "4e", 0.3595, 0.1731, 0.0613], ["P", "4e", 0.2861, 0.0909, 0.7491], ["N", "2a", 0, 0, 0], ["S", "2d", 0.5, 0, 0.5]], "relaxed_in": "r²SCAN", "starting_structure": "a calculated one from the Alexandria database"}, "values": {"filled_shells": {"P 3p": {"electrons_per_atom": 4.9, "centre_eV": -2.85, "lower_mark_eV": -3.9, "upper_mark_eV": -2.3}, "N 2p": {"electrons_per_atom": 4.9, "centre_eV": -2.86, "lower_mark_eV": -3.6, "upper_mark_eV": -2.3}, "S 3p": {"electrons_per_atom": 5.4, "centre_eV": -4.62, "lower_mark_eV": -5.0, "upper_mark_eV": -3.1}}, "states_at_the_fermi_level_per_eV_per_atom": 0.16, "mean_states_per_eV_per_atom_in_ranges_from_the_fermi_level": {"−1.5 to 0 eV": 0.067, "−0.3 to 0 eV": 0.27, "0 to 0.3 eV": 0.2, "0 to 1.5 eV": 0.62}, "shares_at_the_fermi_level_percent": {"Ca 3d": 67, "P 3p": 6, "S 3p": 1, "N 2p": 1, "the rest": 25}, "states_at_the_fermi_level_per_eV_per_atom_of_its_element": {"Ca 3d": 0.18, "P 3p": 0.046, "N 2p": 0.017, "S 3p": 0.021}}, "ground_state": {"method": "r²SCAN", "program": "our DFT code", "energy_above_hull_meV_per_atom": 91, "magnetic_order": "ferromagnetic", "kind_of_order_is_decided_in_this_method": false}, "notes_on_the_results": {"notes": ["Within 1.5 eV of the Fermi level the density of states, per eV and atom and averaged over about 0.1 eV, is highest (0.87) at +1.45 eV. Unaveraged, it is under 0.002, as in a gap or a very light band, from about −2.12 to −0.62 eV.", "The remaining notes are on the crystal's structure and ground state.", "DFT often gives a metal weak moments that the real one lacks, so this one's may not be real.", "The ground state's bands, in r²SCAN, touch or overlap only slightly, and that functional can close a real gap."]}, "run_times": {"this_property": ["Our DFT code, r²SCAN single point with density of states, 2 runs (20 atoms, 120 k-points, 630-point k-mesh for the density of states, spin-polarised): 98 s to 1.8 min each on 16 vCPUs (AMD EPYC).", "Of these, the runs added for the analysis of the shells (methods run: r²SCAN) used 29 vCPU-minutes.", "Of these, the runs added for the analysis of the Fermi level (methods run: r²SCAN) used 26 vCPU-minutes.", "A calculation may also rest on runs that weren't added for it."]}}